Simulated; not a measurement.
{"series": "Selective deposition: a molecule's loss from a layer of hexyne [3-hexyne] on amorphous HfO₂ with 6.7 OH per nm², by each co-reactant", "what_changes": "the co-reactant", "about": "These values are gathered from the members' own records, and the series may have further members that aren't given here. A pair of members is compared in the methods that have both. The methods disagree on it if two put it in opposite orders, each by more than any stated margin, and it's otherwise too close to tell if one is within that margin. Signs are counted likewise. A percentage is null where the mean size is within the margin. Agreement between methods doesn't show that they're right.", "quantities": [{"quantity": "the energy of the fastest reaction's top, from the reactants, in eV", "methods_and_checks": ["Each member is the first loss from one small, full layer, of a molecule from its better-held half (or of the nearest pairs, for a disulfide). A molecule's going back as it came is left out of the losses by heat. Which sorts were searched depends on what lies near those molecules, such as a proton of the face's, so a difference between members may be their packings' doing. A lower path, or another reaction altogether, may exist. Plane-wave PAW DFT on slabs in the DFT code. Learned potentials proposed the structures, r²SCAN+rVV10 converged them, and any other method is a single point on those. Energies have no zero-point terms. The fastest of the searched reactions is taken for each member, by transition-state theory at 250 °C and 10 Pa, so its sort can change along the series. No rate can exceed the gas's collisions with a site. A star marks what is bound to the surface, and an amorphous face is one small patch, whose sites may not be typical. A product can fall back until its by-product leaves, or until a further step uses it up, which is assumed to take a second. An H atom that splits off an arriving molecule on a metal is assumed not to return. This method's transition states missed our check against measurements: r²SCAN+rVV10 put 18 of 19, mostly of small molecules on silicon and metals, lower against the gas than experiments do, and was off by 0.38 eV on average (76% of their mean size, or 3.7 decades in a rate at 250 °C), and rev-vdW-DF2 by 0.30 eV (59%). A second check judged r²SCAN+rVV10's mean errors by pass marks that we fixed beforehand. Its measurements are mostly of small molecules, and its desorptions mostly of weakly bound ones, near 200 K. The 55 free-energy barriers to desorption from metals were 22% off, mostly too high, which passes, but is no better than guessing one value for all (rev-vdW-DF2 was 30% off, mostly too low, and misses). Without Au and Ag r²SCAN+rVV10's error is 32%, which would miss. The 31 on bare oxides and graphite were 18% off, which passes (rev-vdW-DF2 was 29% off, and misses). The 20 prefactors of desorption were 1.5 decades off, mostly too high, which only just passes, but is no better than guessing one value for all. The 16 free-energy barriers to a first reaction on metals were 26% off, mostly too low, which misses (rev-vdW-DF2 was 26% off, mostly too low, and misses). The 14 free-energy barriers to a layer's decomposition on metals were 51% off, mostly too high, which misses, and is no better than guessing one value for all (rev-vdW-DF2 was 50% off, and misses). The worst was four times too high, in a perfect layer that left its fragments no free site, and 3 more layers gave no value. The 10 chances that a precursor reacts at a collision were 4.2 decades off, too high in 8, which misses, and is no better than guessing one value for all (rev-vdW-DF2 was 4.0 decades off, too high in 8, and misses). About half of those references are our estimates from the dose that saturates a face, whereas the calculation is for its best site. The 12 chances that H₂ or CH₄ reacts at a collision with a metal were 1.6 decades off, too high in 12, which passes (rev-vdW-DF2 was 1.0 decades off, too high in 10, and passes). The 43 full layers' densities were 27% off, which misses. On metals the outcome was right for 42 of 43 molecules that react on heating, and 18 of 27 that leave whole, which misses. Another 5 of its slowest cases hadn't ended. No rate was checked for a precursor of Mo, Ru or Hf, on a native oxide, or for any precursor on a layer. These are calculated steps on ideal slabs, and no forecast of whether or where a film grows, even where the methods agree. A rule that we built on such steps called 22 of 50 published cases of selective deposition rightly (44%), where always saying “no selectivity” gets 25."], "members": [{"member": "H₂ [hydrogen]", "note": "C₆H₁₁O* + H₂ → C₆H₁₂O + H*. Another proposed path, which might be lower, came to nothing in DFT. In r²SCAN+rVV10 its products lie 0.76 eV above that top, which can matter more to its rate. The C₆H₁₂O that leaves is the enol. The ketone wasn't searched, and may leave sooner.", "r²SCAN+rVV10": 1.52, "rev-vdW-DF2": 1.42, "optB88-vdW": 1.48, "HSE06-D3(BJ)": 1.5, "ωB97M-V": 1.72}, {"member": "H₂O [water]", "note": "C₆H₁₁O* + H₂O → C₆H₁₂O + OH*. In r²SCAN+rVV10 its products lie 0.62 eV above that top, which can matter more to its rate. The C₆H₁₂O that leaves is the enol. The ketone wasn't searched, and may leave sooner. ", "rev-vdW-DF2": -0.09, "optB88-vdW": -0.1, "HSE06-D3(BJ)": 0.02, "ωB97M-V": -0.06}]}, {"quantity": "the fastest reaction's barrier from the bound molecule, in eV", "methods_and_checks": ["Each member is the first loss from one small, full layer, of a molecule from its better-held half (or of the nearest pairs, for a disulfide). A molecule's going back as it came is left out of the losses by heat. Which sorts were searched depends on what lies near those molecules, such as a proton of the face's, so a difference between members may be their packings' doing. A lower path, or another reaction altogether, may exist. Plane-wave PAW DFT on slabs in the DFT code. Learned potentials proposed the structures, r²SCAN+rVV10 converged them, and any other method is a single point on those. Energies have no zero-point terms. The fastest of the searched reactions is taken for each member, by transition-state theory at 250 °C and 10 Pa, so its sort can change along the series. No rate can exceed the gas's collisions with a site. A star marks what is bound to the surface, and an amorphous face is one small patch, whose sites may not be typical. A product can fall back until its by-product leaves, or until a further step uses it up, which is assumed to take a second. An H atom that splits off an arriving molecule on a metal is assumed not to return. This method's transition states missed our check against measurements: r²SCAN+rVV10 put 18 of 19, mostly of small molecules on silicon and metals, lower against the gas than experiments do, and was off by 0.38 eV on average (76% of their mean size, or 3.7 decades in a rate at 250 °C), and rev-vdW-DF2 by 0.30 eV (59%). A second check judged r²SCAN+rVV10's mean errors by pass marks that we fixed beforehand. Its measurements are mostly of small molecules, and its desorptions mostly of weakly bound ones, near 200 K. The 55 free-energy barriers to desorption from metals were 22% off, mostly too high, which passes, but is no better than guessing one value for all (rev-vdW-DF2 was 30% off, mostly too low, and misses). Without Au and Ag r²SCAN+rVV10's error is 32%, which would miss. The 31 on bare oxides and graphite were 18% off, which passes (rev-vdW-DF2 was 29% off, and misses). The 20 prefactors of desorption were 1.5 decades off, mostly too high, which only just passes, but is no better than guessing one value for all. The 16 free-energy barriers to a first reaction on metals were 26% off, mostly too low, which misses (rev-vdW-DF2 was 26% off, mostly too low, and misses). The 14 free-energy barriers to a layer's decomposition on metals were 51% off, mostly too high, which misses, and is no better than guessing one value for all (rev-vdW-DF2 was 50% off, and misses). The worst was four times too high, in a perfect layer that left its fragments no free site, and 3 more layers gave no value. The 10 chances that a precursor reacts at a collision were 4.2 decades off, too high in 8, which misses, and is no better than guessing one value for all (rev-vdW-DF2 was 4.0 decades off, too high in 8, and misses). About half of those references are our estimates from the dose that saturates a face, whereas the calculation is for its best site. The 12 chances that H₂ or CH₄ reacts at a collision with a metal were 1.6 decades off, too high in 12, which passes (rev-vdW-DF2 was 1.0 decades off, too high in 10, and passes). The 43 full layers' densities were 27% off, which misses. On metals the outcome was right for 42 of 43 molecules that react on heating, and 18 of 27 that leave whole, which misses. Another 5 of its slowest cases hadn't ended. No rate was checked for a precursor of Mo, Ru or Hf, on a native oxide, or for any precursor on a layer. These are calculated steps on ideal slabs, and no forecast of whether or where a film grows, even where the methods agree. A rule that we built on such steps called 22 of 50 published cases of selective deposition rightly (44%), where always saying “no selectivity” gets 25."], "members": [{"member": "H₂ [hydrogen]", "note": "C₆H₁₁O* + H₂ → C₆H₁₂O + H*. Another proposed path, which might be lower, came to nothing in DFT. In r²SCAN+rVV10 its products lie 0.76 eV above that top, which can matter more to its rate. The C₆H₁₂O that leaves is the enol. The ketone wasn't searched, and may leave sooner.", "r²SCAN+rVV10": 1.64, "rev-vdW-DF2": 1.5, "optB88-vdW": 1.59, "HSE06-D3(BJ)": 1.58, "ωB97M-V": 1.88}, {"member": "H₂O [water]", "note": "C₆H₁₁O* + H₂O → C₆H₁₂O + OH*. In r²SCAN+rVV10 its products lie 0.62 eV above that top, which can matter more to its rate. The C₆H₁₂O that leaves is the enol. The ketone wasn't searched, and may leave sooner. ", "rev-vdW-DF2": 0.81, "optB88-vdW": 0.87, "HSE06-D3(BJ)": 0.91, "ωB97M-V": 0.96}]}, {"quantity": "the fastest reaction's effective free-energy barrier G at 250 °C and 10 Pa, in eV, such that its rate for a site is (kT/h) exp(−G/kT)", "methods_and_checks": ["Each member is the first loss from one small, full layer, of a molecule from its better-held half (or of the nearest pairs, for a disulfide). A molecule's going back as it came is left out of the losses by heat. Which sorts were searched depends on what lies near those molecules, such as a proton of the face's, so a difference between members may be their packings' doing. A lower path, or another reaction altogether, may exist. Plane-wave PAW DFT on slabs in the DFT code. Learned potentials proposed the structures, r²SCAN+rVV10 converged them, and any other method is a single point on those. Energies have no zero-point terms. The fastest of the searched reactions is taken for each member, by transition-state theory at 250 °C and 10 Pa, so its sort can change along the series. No rate can exceed the gas's collisions with a site. A star marks what is bound to the surface, and an amorphous face is one small patch, whose sites may not be typical. A product can fall back until its by-product leaves, or until a further step uses it up, which is assumed to take a second. An H atom that splits off an arriving molecule on a metal is assumed not to return. This method's transition states missed our check against measurements: r²SCAN+rVV10 put 18 of 19, mostly of small molecules on silicon and metals, lower against the gas than experiments do, and was off by 0.38 eV on average (76% of their mean size, or 3.7 decades in a rate at 250 °C), and rev-vdW-DF2 by 0.30 eV (59%). A second check judged r²SCAN+rVV10's mean errors by pass marks that we fixed beforehand. Its measurements are mostly of small molecules, and its desorptions mostly of weakly bound ones, near 200 K. The 55 free-energy barriers to desorption from metals were 22% off, mostly too high, which passes, but is no better than guessing one value for all (rev-vdW-DF2 was 30% off, mostly too low, and misses). Without Au and Ag r²SCAN+rVV10's error is 32%, which would miss. The 31 on bare oxides and graphite were 18% off, which passes (rev-vdW-DF2 was 29% off, and misses). The 20 prefactors of desorption were 1.5 decades off, mostly too high, which only just passes, but is no better than guessing one value for all. The 16 free-energy barriers to a first reaction on metals were 26% off, mostly too low, which misses (rev-vdW-DF2 was 26% off, mostly too low, and misses). The 14 free-energy barriers to a layer's decomposition on metals were 51% off, mostly too high, which misses, and is no better than guessing one value for all (rev-vdW-DF2 was 50% off, and misses). The worst was four times too high, in a perfect layer that left its fragments no free site, and 3 more layers gave no value. The 10 chances that a precursor reacts at a collision were 4.2 decades off, too high in 8, which misses, and is no better than guessing one value for all (rev-vdW-DF2 was 4.0 decades off, too high in 8, and misses). About half of those references are our estimates from the dose that saturates a face, whereas the calculation is for its best site. The 12 chances that H₂ or CH₄ reacts at a collision with a metal were 1.6 decades off, too high in 12, which passes (rev-vdW-DF2 was 1.0 decades off, too high in 10, and passes). The 43 full layers' densities were 27% off, which misses. On metals the outcome was right for 42 of 43 molecules that react on heating, and 18 of 27 that leave whole, which misses. Another 5 of its slowest cases hadn't ended. No rate was checked for a precursor of Mo, Ru or Hf, on a native oxide, or for any precursor on a layer. These are calculated steps on ideal slabs, and no forecast of whether or where a film grows, even where the methods agree. A rule that we built on such steps called 22 of 50 published cases of selective deposition rightly (44%), where always saying “no selectivity” gets 25."], "members": [{"member": "H₂ [hydrogen]", "note": "C₆H₁₁O* + H₂ → C₆H₁₂O + H*. Another proposed path, which might be lower, came to nothing in DFT. In r²SCAN+rVV10 its products lie 0.76 eV above that top, which can matter more to its rate. In r²SCAN+rVV10 that rate is 10^-14.4 s⁻¹. The C₆H₁₂O that leaves is the enol. The ketone wasn't searched, and may leave sooner.", "r²SCAN+rVV10": 2.85, "rev-vdW-DF2": 2.72, "optB88-vdW": 3.04, "HSE06-D3(BJ)": 2.84, "ωB97M-V": 2.82}, {"member": "H₂O [water]", "note": "C₆H₁₁O* + H₂O → C₆H₁₂O + OH*. In r²SCAN+rVV10 its products lie 0.62 eV above that top, which can matter more to its rate. In r²SCAN+rVV10 that rate is 10^1.7 s⁻¹. The C₆H₁₂O that leaves is the enol. The ketone wasn't searched, and may leave sooner. ", "optB88-vdW": 1.35, "HSE06-D3(BJ)": 1.32, "ωB97M-V": 1.26}]}]}